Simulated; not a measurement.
{"formula": "Y2Ni16Zn", "space_group": "R3m", "property": "relaxed structure and formation energy", "method": {"name": "r²SCAN", "program": "dft", "known_error": "On magnetic metals in our tests, it missed measured formation enthalpies by 0.08 eV per atom and volumes by 2% on average. Its competing phases and elements may have used any of our builds. Put on one zero, their energies agreed within 0.13 meV per atom in nine of ten, but about one magnetic run in fifty ended in another state."}, "notes": ["A learned potential took the relaxation's first steps, and DFT finished it. No distortion of lower symmetry was looked for, except any that an order of spins or orbitals brings, so the crystal may be unstable against one.", "The hull is built from a list of measured and predicted phases of these elements, in the same method. Most of those were relaxed by a learned potential and then loosely by DFT, which in a few left the potential's cell as it was.", "In our tests the cohesive energies of 22 transition metals missed by 0.4 eV per atom on average, and a compound carries its elements' errors in proportion.", "The states at the Fermi level are averaged over about 0.1 eV.", "A label such as Y1 counts that element's sites, in the structure's order.", "The formation energy is relative to hcp Y (ferromagnetic in r²SCAN, unlike the real metal; the moments lower that metal by about 40 meV per Y atom), ferromagnetic fcc Ni and hcp Zn.", "Our list of phases has no other structure of this formula, so none was compared.", "r²SCAN can give a metal moments that are too large, or that the real one lacks, and can choose the wrong order."], "structure": {"cell": {"a": 8.237, "c": 11.984}, "sites": [["Y", "3a", 0, 0, 0], ["Y", "3a", 0, 0, 0.3138], ["Ni", "3a", 0, 0, 0.5537], ["Ni", "9b", 0.1657, 0.8343, 0.488], ["Ni", "9b", 0.1671, 0.8329, 0.1431], ["Ni", "9b", 0.166, 0.834, 0.8332], ["Ni", "18c", -0.0001, 0.2948, 0.6543], ["Zn", "3a", 0, 0, 0.7499]], "relaxed_in": "r²SCAN", "before_relaxation": {"source": "a calculated one from the Alexandria database", "space_group": "R3m", "cell": {"a": 8.314, "c": 12.121}, "sites": [["Y", "3a", 0, 0, 0], ["Y", "3a", 0, 0, 0.3145], ["Ni", "3a", 0, 0, 0.5529], ["Ni", "9b", 0.1658, 0.8342, 0.4886], ["Ni", "9b", 0.1669, 0.8331, 0.1436], ["Ni", "9b", 0.1666, 0.8334, 0.8341], ["Ni", "18c", 0.0002, 0.2965, 0.655], ["Zn", "3a", 0, 0, 0.7497]]}}, "values": {"formation_energy_eV_per_atom": -0.194, "energy_above_hull_meV_per_atom": 17, "cohesive_energy_eV_per_atom": 4.62, "band_gap_eV": 0.0, "states_at_fermi_level_per_eV_per_atom": 1.08, "unenhanced_sommerfeld_coefficient_mJ_per_K2_per_mol_of_atoms": 2.55, "density_g_per_cm3": 8.36, "volume_Å3_per_atom": 12.35, "magnetic_order": "ferromagnetic", "kind_of_order_is_decided_in_this_method": true, "net_moment_μB_per_formula_unit": 7.18, "dimensions_of_bonding": 3, "is_polar": true, "nearest_neighbours_Å": {"Ni–Ni": 2.35, "Ni–Zn": 2.35, "Y–Ni": 2.88}, "neighbours": {"Y1": "18 Ni at 2.92 to 3.21 Å and 1 Zn at 3.00 Å", "Y2": "19 Ni at 2.88 to 3.15 Å", "Ni1": "1 Zn at 2.35 Å, 12 Ni (3 at 2.49, 3 at 2.55 and 6 at 2.71 Å) and 1 Y at 2.88 Å", "Ni2": "9 Ni at 2.35 to 2.49 Å, 1 Zn at 2.54 Å and 2 Y at 3.15 and 3.21 Å [icosahedron]", "Ni3": "9 Ni at 2.37 to 2.55 Å and 3 Y (1 at 2.94, 1 at 3.07 and 1 at 3.14 Å) [distorted icosahedron]", "Ni4": "8 Ni at 2.38 to 2.51 Å, 1 Zn at 2.57 Å and 3 Y (1 at 2.97, 1 at 3.10 and 1 at 3.11 Å) [distorted icosahedron]", "Ni5": "9 Ni at 2.35 to 2.71 Å, 1 Zn at 2.69 Å and 2 Y at 2.92 Å [distorted icosahedron]", "Zn": "13 Ni at 2.35 to 2.69 Å and 1 Y at 3.00 Å"}, "shortest_distances_of_other_pairs_Å": {"Y–Y": 3.76}, "lowest_mixture_of_other_formulas": [{"formula": "YNi5", "space_group": "P6/mmm", "share_of_atoms": 0.632, "formation_energy_eV_per_atom": -0.292, "structure_is_from": "the Materials Project"}, {"formula": "Ni", "share_of_atoms": 0.263}, {"formula": "NiZn", "space_group": "P4/mmm", "share_of_atoms": 0.105, "formation_energy_eV_per_atom": -0.254, "structure_is_from": "the Materials Project"}], "energy_above_that_mixture_meV_per_atom": 17}, "notes_on_the_results": {"notes": ["The relaxed crystal is itself among the listed phases, one from Alexandria."]}, "run_times": {"relaxation_and_ground_state": ["The learned potential PET-OMat, first guess at the structure, which DFT may not use (19 atoms): 11 s on 4 vCPUs (AMD EPYC).", "r²SCAN single point, 17 runs: from 36 s (19 atoms, 50 k-points, spin-polarised) to 6.7 min (38 atoms, 100 k-points, spin-polarised, light settings) on 4 vCPUs, summing to 35 min.", "r²SCAN single point, 4 runs (19 atoms, spin-polarised): from 22 s (200 k-points, light settings) to 56 s (500 k-points) on 16 vCPUs, summing to 2.5 min.", "r²SCAN single point, 2 runs (38 atoms, 6×6×6 k-mesh, spin-polarised): 6 s each on one H100 GPU.", "r²SCAN relaxation, 2 runs (spin-polarised, 5 steps): 5 s (19 atoms, 175 k-points) and 10 s (38 atoms, 108 k-points) on one H100 GPU.", "r²SCAN relaxation (38 atoms, 108 k-points, spin-polarised, 5 steps): 94 s on 16 vCPUs (AMD EPYC).", "r²SCAN single point, 11 runs (38 atoms, 100 k-points, spin-polarised, light settings): 7.2 to 25 min each on 4 vCPUs, summing to 2.8 h.", "r²SCAN single point with band energies (19 atoms, 500 k-points, bands at 110 k-points, spin-polarised): 7.3 min on 4 vCPUs (Intel Xeon Platinum 8488C).", "Together these used 15 vCPU-hours and 27 s of an H100."]}}